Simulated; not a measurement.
{"formula": "Ga2O3", "space_group": "R-3c", "property": "a dopant's or impurity's charge states, levels and formation energy", "of": {"defect": "Br on O's site"}, "series": ["Guests on O's site in Ga2O3 (R-3c)", "Br on O's site in different crystals"], "results": {"r²SCAN": {"method": {"name": "r²SCAN supercell at one k-point, searched from several starting structures in PBEsol, corrected for its size, and set against HSE06's band edges, with the energies of the states that are stable or nearly so from a larger supercell of 190 atoms", "program": "VASP 6.6.1 for the supercells and the alignment of the band edges, and our DFT code for the host's permittivities, gap in HSE06 and competing phases, with our own scripts for the search, the relaxations and the size correction", "known_error": "As it's run here, 16 levels of single donors were 0.12 eV from measured ones on average, or 39% of their mean depth. It gave no value for 4 more, which may be the harder ones. The tests of the method as it's run here weren't blind: the calculation, and our rules for which values count, were refined after results on those cases had been seen, though nothing was fitted to them. With earlier builds and no larger supercell, a blind test missed our pass mark on 20 donors, whose depths were 0.15 eV from measured ones on average (75% of the mean depth). Formation energies were checked only for 8 interstitial 3d metals in Si, and were 0.43 eV (16%) from measured ones on average, and mostly too low.", "formation_energies": "They are VASP's, all lowered by 0.21 eV, which is our DFT code's difference from it on single points at a charge of +1, each with its own elements. That is because VASP's PAW files here are lighter."}, "values": {"host_band_gap_in_HSE06_eV": 4.64, "stable_charges": [1, 0], "transition_levels": [{"charges": "+1/0", "rests_on": "a hydrogen-like model with r²SCAN's band mass", "above_valence_band_eV": 4.62, "below_conduction_band_eV": 0.02, "kind": "shallow donor"}], "formation_energy_with_fermi_level_at_valence_band_top_eV": {"+1": 0.86, "0": 5.48}, "formation_energy_with_fermi_level_in_mid_gap_eV": 3.18, "growth_for_these_energies": {"favours_the_defect": "most", "chemical_potentials_from_elements_at_0_K_eV": {"Br": -1.25, "O": -3.34}, "in_equilibrium_with": ["solid GaOBr (structure by analogy)", "solid GaO from our own calculations"]}}, "bader_charges": {"method": "Bader's partition of r²SCAN's density in our DFT code, on VASP's structures and spins, in units of e. They are usually much smaller than formal charges.", "by_the_cell's_charge": {"+1": {"guest": -0.49, "atom_that_it_replaces": -1.34, "nearest_neighbours": [{"element": "Ga", "count": 4, "mean_charge": 1.95, "in_the_perfect_crystal": 2.01}]}}}, "second_code": {"method": "Our DFT code repeated the stable states in r²SCAN as single points on VASP's structures and spins, with its own PAW files and its own energies of the elements. It then searched each for a lower electronic state, with the spin free and the atoms held. The structures, the band edges, any change in a larger supercell and any hydrogen-like estimate are taken from the first calculation, so those aren't checked.", "formation_energy_from_the_elements_in_mid_gap": {"VASP_eV": 5.47, "dft_eV": 5.26, "difference_as_percent": -3.8}, "search_by_charge": {"+1": "It found no state more than 0.05 eV lower."}}}, "HSE06": {"method": {"name": "HSE06 supercell at one k-point, with the atoms relaxed from where r²SCAN left them after a search in PBEsol, and corrected for its size, with r²SCAN's changes of energy in a larger supercell of 190 atoms", "program": "Our DFT code, after the semilocal runs in VASP 6.6.1, with our own scripts for the search, the relaxations and the size correction", "known_error": "As it's run here, 19 levels of single donors were 0.10 eV from measured ones on average, or 32% of their mean depth. It gave no value for 1 more, which may be the harder ones. The tests of the method as it's run here weren't blind: the calculation, and our rules for which values count, were refined after results on those cases had been seen, though nothing was fitted to them. With an earlier build of VASP, no larger supercell and the atoms held, a blind test missed our pass mark on 20 donors, whose depths were 0.13 eV from measured ones on average (59% of the mean depth)."}, "values": {"host_band_gap_eV": 4.64, "stable_charges": [1, 0], "transition_levels": [{"charges": "+1/0", "rests_on": "a hydrogen-like model with r²SCAN's band mass", "above_valence_band_eV": 4.62, "below_conduction_band_eV": 0.02, "kind": "shallow donor"}]}}, "DD-RSH-CAM": {"method": {"name": "DD-RSH-CAM supercell at one k-point, with the atoms relaxed from where r²SCAN left them after a search in PBEsol, and corrected for its size, with r²SCAN's changes of energy in a larger supercell of 190 atoms", "program": "Our DFT code, after the semilocal runs in VASP 6.6.1, with our own scripts for the search, the relaxations and the size correction", "known_error": "As it's run here, 20 levels of single donors were 0.15 eV from measured ones on average, or 50% of their mean depth, and mostly too deep. The tests of the method as it's run here weren't blind: the calculation, and our rules for which values count, were refined after results on those cases had been seen, though nothing was fitted to them. With an earlier build of VASP, no larger supercell and the atoms held, a blind test missed our pass mark on 17 donors, whose depths were 0.19 eV from measured ones on average (79% of the mean depth)."}, "values": {"host_band_gap_eV": 5.89, "stable_charges": [1, 0], "transition_levels": [{"charges": "+1/0", "rests_on": "a hydrogen-like model with r²SCAN's band mass", "above_valence_band_eV": 5.87, "below_conduction_band_eV": 0.02, "kind": "shallow donor"}]}}}, "agreement": "The functionals r²SCAN, HSE06 and DD-RSH-CAM agree that this defect can turn positive (a donor level), and that it is stable at a charge of +1 and 0. A level counts here however deep it is, and needn't dope the crystal. The one level that can be compared is (+1/0): r²SCAN, HSE06 and DD-RSH-CAM make it shallow by the same hydrogen-like model, and differ by under 1% of the gap. These results aren't independent: the hybrids start from r²SCAN's structures and spins, or from each other's, and try no other charge, and r²SCAN takes HSE06's band edges.", "formation_energy_from_the_elements_in_mid_gap": {"about": "The guest comes from its element at 0 K, and any atom that it replaces returns to its own, so no compound limits their chemical potentials. The Fermi level is in the middle of HSE06's gap, and each method has its own lowest charge there. The elements have r²SCAN's structures and magnetic orders in each method, but for weak moments and moves worth under 0.05 eV, and any change that r²SCAN found in a larger supercell is added in each. Unless it's noted otherwise, the r²SCAN and rev-vdW-DF2 values are VASP's, shifted by our DFT code's difference from it on single points in r²SCAN. The HSE06 value comes from the same code and supercells as its levels, with no dispersion forces. The rev-vdW-DF2 value comes from single points in VASP on r²SCAN's structures and spins, at each charge within 0.5 eV of the lowest in r²SCAN. HSE06's and rev-vdW-DF2's formation energies haven't been checked against measurements. The shift of VASP's values is 0.21 eV downwards.", "r²SCAN": {"program": "VASP, shifted towards our DFT code", "charge": 1, "energy_eV": 5.26}, "HSE06": {"program": "our DFT code", "charge": 1, "energy_eV": 5.04, "by_charge_with_fermi_level_at_valence_band_top_eV": {"+1": 2.72}}, "rev-vdW-DF2": {"program": "VASP, shifted towards our DFT code", "charge": 1, "energy_eV": 5.3}, "agreement": {"on_the_sign": "they agree", "spread_eV": 0.26, "spread_as_percent_of_the_mean_size": 5}}, "explaining_quantities": {"about": "These are for the first supercell, and the charges that came out stable, except those whose energy is only an estimate. Each functional relaxes from the last one's structure, and stops once it's predicted to gain under 8 meV more (16 in r²SCAN, after its first step), so distances may be a few hundredths of an Å off its own minimum, or still the last one's. One k-point can split bonds that should be equal, by as much as 6% for a soft centre in a narrow gap, and so a splitting of that size doesn't show a real distortion. A guest's move off its site may be false too. Orbitals are Kohn–Sham ones at the supercell's one k-point, which misses the band edges, and count from that functional's own valence-band top with no correction for the cell's charge, so they aren't transition levels. The nearest atoms needn't all be bonded.", "host_band_edges_on_r²SCAN's_structure_with_the_mean_potentials_aligned": {"r²SCAN": {"valence_band_top_eV": 0.0, "conduction_band_bottom_eV": 3.54}, "HSE06": {"valence_band_top_eV": -0.8, "conduction_band_bottom_eV": 3.83}}, "host_static_permittivity_in_r²SCAN_principal_values": [12.3, 12.3, 18.1], "r²SCAN": {"moments_and_shares": "within VASP's atomic spheres", "nearest_atoms_of_the_replaced_atom_Å": {"Ga": [1.93, 1.93, 2.07, 2.07]}, "by_charge": {"+1": {"nearest_atoms_Å": {"Ga": [2.27, 2.27, 2.39, 2.4], "O": [2.78, 2.78, 2.81, 2.81, 2.83, 2.83]}, "guest_off_its_site_Å": 0.17, "largest_move_of_a_host_atom_Å": 0.43, "the_cell's_moment_μB": 0, "highest_filled_orbital": {"eV": 0.02, "percent_on_the_guest": 17}, "lowest_empty_orbital": {"eV": 4.72, "percent_on_the_guest": 1}}}}, "HSE06": {"moments_and_shares": "Hirshfeld's and Voronoi's, in our DFT code", "nearest_atoms_of_the_replaced_atom_Å": {"Ga": [1.93, 1.93, 2.07, 2.07]}, "by_charge": {"+1": {"nearest_atoms_Å": {"Ga": [2.28, 2.28, 2.41, 2.41], "O": [2.78, 2.79, 2.82, 2.82, 2.82, 2.82]}, "guest_off_its_site_Å": 0.18, "largest_move_of_a_host_atom_Å": 0.44, "the_cell's_moment_μB": 0, "highest_filled_orbital": {"eV": 0.11, "percent_on_the_guest": 23}, "lowest_empty_orbital": {"eV": 5.83, "percent_on_the_guest": 1}}}}, "DD-RSH-CAM": {"moments_and_shares": "Hirshfeld's and Voronoi's, in our DFT code", "nearest_atoms_of_the_replaced_atom_Å": {"Ga": [1.93, 1.93, 2.07, 2.07]}, "by_charge": {"+1": {"nearest_atoms_Å": {"Ga": [2.28, 2.28, 2.41, 2.41], "O": [2.79, 2.79, 2.82, 2.82, 2.82, 2.83]}, "guest_off_its_site_Å": 0.18, "largest_move_of_a_host_atom_Å": 0.44, "the_cell's_moment_μB": 0, "highest_filled_orbital": {"eV": 0.18, "percent_on_the_guest": 28}, "lowest_empty_orbital": {"eV": 7.16, "percent_on_the_guest": 1}}}}}, "structure": {"host": {"relaxed_in": "r²SCAN", "relaxed_by": "our DFT code", "cell": {"a": 4.986, "c": 13.444}, "sites": [["Ga", "12c", 0, 0, 0.1446], ["O", "18e", 0.3036, 0, 0.25]], "starting_structure": "a measured one from the Crystallography Open Database"}, "defect_in_r²SCAN": {"supercell_vectors_Å": [[-4.986, -8.635, 0.0], [-9.971, 0.0, 0.0], [-4.986, -2.878, -8.962]], "the_16_nearest_atoms_from_the_guest_by_charge_Å": {"+1": [["Ga", 1.02, 1.75, -1.03], ["Ga", 1.02, -1.75, 1.03], ["Ga", -1.81, -0.05, 1.57], ["Ga", -1.81, 0.05, -1.57], ["O", -2.46, 1.29, -0.02], ["O", -2.46, -1.3, 0.01], ["O", -0.69, 1.48, -2.29], ["O", -0.69, -1.47, 2.29], ["O", 1.62, 0.2, -2.31], ["O", 1.62, -0.2, 2.31], ["O", -0.95, 1.54, 2.26], ["O", -0.95, -1.54, -2.26], ["O", 2.61, 1.35, -0.05], ["O", 2.61, -1.36, 0.05], ["O", 0.06, 3.06, -0.04], ["O", 0.06, -3.06, 0.04]]}}}, "notes": {"on all the methods": ["Charges from +1 to −1 were calculated, in a supercell of 80 atoms whose images lie 10.0 Å apart. There, at one mean-value k-point, away from Γ, VASP relaxed 17 defect structures with PBEsol, and then, with r²SCAN, the best at each charge that the defect held. A relaxation stops, often at its first step in the second functional, once it is predicted to gain under 4 meV more in the first or 8 meV in the second (16 after its first step), and that gain is counted. One that runs out of steps may have up to 50 meV left. The size correction (after Kumagai and Oba) uses a static permittivity of 12.3 to 18.1 by axis. Of the structures in PBEsol, 4 began from random distortions, at a charge of +1. Where PBEsol left other forms near the best there, the lowest few were relaxed in r²SCAN too. Last, one in PBEsol began from the best structure of a nearby charge. That stage found no clearly lower state that is counted.", "At a charge of −1 the extra electrons spread widely from each of the search's usual starting structures that settled in PBEsol, whose conduction band lies too low. So four distorted starting structures were relaxed again at a k-point where that band lies 0.93 eV higher. The lowest structure that kept those electrons localised was relaxed in r²SCAN at the usual k-point, and kept them there too.", "Only the nearest neighbours are listed, so longer bonds may be left out.", "Every value leaves out spin–orbit coupling, which in r²SCAN hardly changes the host's gap.", "The host was relaxed with its symmetry kept. On a coarser k-mesh that both codes took, VASP's gap with the supercell's PAW files differs from our DFT code's in HSE06 by −0.019 eV (−0.4%), and in DD-RSH-CAM by −0.041 eV (−0.7%). The conduction-band bottom is set by our DFT code's gap, so depths below it from VASP's cells would change by as much against VASP's own.", "DD-RSH-CAM's share of exact exchange comes from the electronic permittivity in r²SCAN, and wasn't made self-consistent. Fitted to the screening in the random-phase approximation on r²SCAN's bands, its inverse range is 1.53 Å⁻¹.", "The search can still miss a lower structure. In 91 settled defects of a random sample, twelve further random starting structures at each charge that they held lowered the least energy at some Fermi level by over 0.1 eV in 11, in r²SCAN's first supercell. The median of those falls was 0.4 eV (17% of the gap), and the largest 1.9 eV. Counting unstable charges too, 27 of 424 states fell by over 0.1 eV. This record's values include no such further random structures.", "To scale any error here, 0.1 eV is 2.2% of this crystal's gap in HSE06. The tests and other runs of ours that the methods' notes cite mostly used earlier builds of the programs."], "on r²SCAN": ["Aligned by the mean electrostatic potential, HSE06's valence-band top lies 0.80 eV below r²SCAN's, and its conduction-band bottom 0.29 eV above r²SCAN's, whose gap is 3.54 eV with the supercell's settings. Unless it is said below, a deep level stays put while those edges move, so its depth changes by that edge's shift.", "With r²SCAN, VASP also relaxed the states that are stable or nearly so in a larger supercell, of 190 atoms whose images lie 13.3 Å apart, and corrected them likewise. That changed their energies by −0.06 eV at +1. The results include those changes, while the structures are the first cell's. Any other charge takes the change of the nearest one that was repeated. Counting from the valence-band top, the first cell alone gave (+1/0) shallow, about 0.018 eV from the conduction-band bottom by a hydrogen-like model.", "The level (+1/0) is shallow: no deeper state of its electron was found by a search that began in PBEsol, and a hydrogen-like model with a calculated band mass of 0.26 free-electron masses binds it by roughly 0.018 eV.", "At a charge of +1, it has 4 Ga at 2.27 to 2.40 Å, where O had 4 Ga at 1.93 to 2.07 Å.", "With the Fermi level at the valence-band top, the formation energy is 12.04 eV at a charge of −1. By these runs that charge is never stable, and in a larger cell the defect may not keep it.", "Br₂ and O₂ are taken as no richer than at 1000 K and 1 bar, and all else is at 0 K.", "The supercell's shape and volume were held, and the strain around this Br reaches its images, so the formation energies may be too high or too low.", "HSE06 often makes so wide a gap too narrow, by a few tenths of an eV or, in the widest, by over 2 eV, so levels may lie further from one edge or both than is given, and one just inside the true gap may be missed. The edges' error also passes into the formation energies of charged states, and of those with a shallow or localised carrier.", "The chemical potentials rest on energies at 0 K in r²SCAN, by our DFT code, of the elements, the host and any competing phases, each relaxed within its symmetry and searched for lower magnetic states in small cells. Those phases were picked from lists of known and predicted crystals by earlier calculations and learned potentials' estimates, so one may have been missed. Unmeasured cells that seem to be only the host with a little of the guest weren't counted.", "The potentials depend on a compound of which our lists have no measured structure. If it isn't really so stable, the defect would usually cost less.", "By these energies, which may misrank them, this crystal lies at least 17 meV per atom above another form of its formula. Competing phases that are at least four fifths that formula were raised by as much for that part of their atoms, or that difference would count many times over."], "on HSE06": ["Our DFT code then relaxed the perfect cell and three of the defect's structures in HSE06, on the same lattice. The perfect cell's atoms hardly moved. The valence-band top and the gap of 4.64 eV are HSE06's by our DFT code for the crystal's own cell, whose atoms were relaxed likewise, but on a k-mesh and with its symmetry kept. That hardly changed the gap.", "At each structure's end our DFT code searched for a lower electronic state, with the net spin free. The atoms were held in that search, so it can miss a state that is lower only once they have moved. For the states that count it found none more than 0.03 eV lower.", "With r²SCAN, VASP also relaxed the states that are stable or nearly so in a larger supercell, of 190 atoms whose images lie 13.3 Å apart, and corrected them likewise. That changed their energies by −0.06 eV at +1. HSE06 wasn't run in that cell, and its energies at those charges are given the same changes. Any other charge takes the change of the nearest one that was repeated.", "As the Fermi level rises through the gap, the defect's charge goes from +1 to 0. (+1/0) is shallow: no deeper state of its electron was found, and a hydrogen-like model with a calculated band mass of 0.26 free-electron masses binds it by roughly 0.018 eV. No negative state was found to be stable in the gap.", "Counting from the valence-band top, the study from r²SCAN's energies, in the same gap, has (+1/0) shallow, about 0.018 eV from the conduction-band bottom by a hydrogen-like model.", "At a charge of +1, it has 4 Ga at 2.28 to 2.41 Å, where O had 4 Ga at 1.93 to 2.07 Å.", "In HSE06 some of the charge is in a band at a charge of 0, so that state is left out.", "The defect's own relaxation in HSE06 gained 0.03 eV at +1 and 0.07 eV at −1.", "These further numbers aren't settled. A state at a charge of 0 isn't counted, since some of the charge is in a band. If it is counted, then by HSE06's own states, at +1, 0 and −1, (+1/0) lies 0.93 eV inside the conduction band. The energy of so spread an electron depends on the cell. At its one k-point, the perfect crystal's lowest empty level lies 1.18 eV above the conduction-band bottom, and the electron gains up to 0.17 eV by exchange with itself.", "A shallow level's depth isn't the hybrid's own, since the model takes the mass and permittivity that the study in r²SCAN used. HSE06 often makes so wide a gap too narrow, by a few tenths of an eV or, in the widest, by over 2 eV, so levels may lie further from one edge or both than is given, and one just inside the true gap may be missed."], "on DD-RSH-CAM": ["Our DFT code then relaxed the perfect cell and three of the defect's structures in DD-RSH-CAM, on the same lattice. The perfect cell's atoms moved by up to 0.01 Å, which gained 0.00 eV, and the defect's structures were given the same moves beforehand. The valence-band top and the gap of 5.89 eV are DD-RSH-CAM's by our DFT code for the crystal's own cell, whose atoms were relaxed likewise, but on a k-mesh and with its symmetry kept. That hardly changed the gap. DD-RSH-CAM's share of exact exchange falls from 100% at short range to 25% at long range, which is the inverse of the crystal's electronic permittivity, and is half way between at 0.3 Å.", "At each structure's end our DFT code searched for a lower electronic state, with the net spin free. The atoms were held in that search, so it can miss a state that is lower only once they have moved. For the states that count it found none more than 0.03 eV lower.", "With r²SCAN, VASP also relaxed the states that are stable or nearly so in a larger supercell, of 190 atoms whose images lie 13.3 Å apart, and corrected them likewise. That changed their energies by −0.06 eV at +1. DD-RSH-CAM wasn't run in that cell, and its energies at those charges are given the same changes. Any other charge takes the change of the nearest one that was repeated.", "As the Fermi level rises through the gap, the defect's charge goes from +1 to 0. (+1/0) is shallow: no deeper state of its electron was found, and a hydrogen-like model with a calculated band mass of 0.26 free-electron masses binds it by roughly 0.018 eV. No negative state was found to be stable in the gap.", "Counting from the valence-band top, the study from r²SCAN's energies, in HSE06's gap of 4.6 eV, has (+1/0) shallow, about 0.018 eV from the conduction-band bottom by a hydrogen-like model.", "At a charge of +1, it has 4 Ga at 2.28 to 2.41 Å, where O had 4 Ga at 1.93 to 2.07 Å.", "In DD-RSH-CAM some of the charge is in a band at a charge of 0, so that state is left out.", "The defect's own relaxation in DD-RSH-CAM gained 0.05 eV at +1 and 0.18 eV at −1.", "These further numbers aren't settled. A state at a charge of 0 isn't counted, since some of the charge is in a band. If it is counted, then by DD-RSH-CAM's own states, at +1, 0 and −1, (+1/0) lies 0.66 eV inside the conduction band. The energy of so spread an electron depends on the cell. At its one k-point, the perfect crystal's lowest empty level lies 1.25 eV above the conduction-band bottom, and the electron gains up to 0.48 eV by exchange with itself.", "A shallow level's depth isn't the hybrid's own, since the model takes the mass and permittivity that the study in r²SCAN used. In our tests on oxides of Zn, Cd or main-group metals, DD-RSH-CAM's gap was usually wider than the measured one, in nine of them by 0.7 eV on average. So this gap may be too wide, and levels may lie nearer one edge or both than is given."]}, "run_times": ["HSE06 single point, with a search for lower states, in our DFT code (80 atoms): 212 s on 8 vCPUs (AMD EPYC).", "HSE06 relaxation, with a search for lower states, in our DFT code, 4 runs (80 atoms): 111 to 1,560 s each on 8 vCPUs (AMD EPYC, Intel Xeon).", "HSE06 band edges of the host in our DFT code (10 atoms): 11 s on 16 vCPUs (AMD EPYC).", "HSE06 relaxation of the host's own cell in our DFT code (10 atoms): 19 s on 8 vCPUs (AMD EPYC).", "DD-RSH-CAM single point, with a search for lower states, in our DFT code (80 atoms): 341 s on 8 vCPUs (AMD EPYC).", "DD-RSH-CAM relaxation, with a search for lower states, in our DFT code, 4 runs (80 atoms): 235 to 3,395 s each on 8 vCPUs (AMD EPYC, Intel Xeon).", "DD-RSH-CAM band edges of the host in our DFT code (10 atoms): 16 s on 16 vCPUs (AMD EPYC).", "DD-RSH-CAM relaxation of the host's own cell in our DFT code (10 atoms): 51 s on 8 vCPUs (AMD EPYC).", "DD-RSH-CAM band edges of the host in our DFT code (10 atoms): 34 s on 8 vCPUs (AMD EPYC).", "HSE06 single point of a reference in our DFT code, 2 runs (2 to 4 atoms): 10 to 15 s each on 8 vCPUs (AMD EPYC).", "r²SCAN single point, with a search for lower states, in our DFT code, 2 runs (80 atoms): 33 to 114 s each on 8 vCPUs (AMD EPYC, Intel Xeon).", "r²SCAN single point of a reference in our DFT code, 2 runs (2 to 4 atoms): 4 to 9 s each on 8 vCPUs (AMD EPYC, Intel Xeon)."]}